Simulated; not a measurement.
{"formula": "C10H24Mn2O14", "space_group": "P-1", "property": "effective masses", "method": {"name": "r²SCAN+rVV10 without spin–orbit coupling or phonons, as the bare bands' conductivity masses, averaged over each edge's carriers at 300 K", "program": "The DFT code and BoltzTraP2 26.3.1", "known_error": "We have no test on magnets or on bands as narrow as its electrons' and holes', whose masses depend strongly on the functional, and whose real carriers often hop as small polarons."}, "notes": ["A carrier's mass is the harmonic mean over directions.", "The distance to the next band is the least at one k-point, among the states within 0.1 eV of the edge.", "The moments are held in their order, which a real crystal may have lost at 300 K. Another order, even of nearly the same energy, can halve or double a heavy mass.", "Values are capped at 50 mₑ. A heavier mass is only rough, and the interpolation's noise can make it far too light.", "Coordinates of k are in the reciprocal axes of the conventional cell.", "The remaining notes are on the crystal's structure and ground state.", "Without a U, the gap in r²SCAN+rVV10 of a compound with moments on an open d shell can be several times too narrow.", "r²SCAN+rVV10 can choose the wrong magnetic order, or give one to a crystal that really has none."], "structure": {"cell": {"a": 7.569, "b": 7.818, "c": 7.77, "alpha": 85.07, "beta": 81.72, "gamma": 70.67}, "sites": [["Mn", "2i", 0.2207, 0.1571, 0.1176], ["H", "2i", 0.0157, 0.3519, 0.8566], ["H", "2i", 0.0624, 0.8149, 0.089], ["H", "2i", 0.1898, 0.0932, 0.7359], ["H", "2i", 0.1937, 0.9201, 0.6477], ["H", "2i", 0.2048, 0.4515, 0.4888], ["H", "2i", 0.3001, 0.3737, 0.6835], ["H", "2i", 0.3165, 0.0908, 0.4469], ["H", "2i", 0.3031, 0.5795, 0.9399], ["H", "2i", 0.3434, 0.5208, 0.1542], ["H", "2i", 0.3663, 0.6836, 0.4412], ["H", "2i", 0.4435, 0.6331, 0.6465], ["H", "2i", 0.5081, 0.0779, 0.3279], ["C", "2i", 0.0787, 0.6237, 0.698], ["C", "2i", 0.2511, 0.4956, 0.5998], ["C", "2i", 0.405, 0.5677, 0.0303], ["C", "2i", 0.4101, 0.756, 0.0552], ["C", "2i", 0.411, 0.5725, 0.5382], ["O", "2i", 0.0405, 0.44, 0.2106], ["O", "2i", 0.0491, 0.7928, 0.6915], ["O", "2i", 0.0525, 0.2221, 0.9003], ["O", "2i", 0.2509, 0.88, 0.0826], ["O", "2i", 0.2629, 0.0074, 0.6456], ["O", "2i", 0.3694, 0.1289, 0.3319], ["O", "2i", 0.4356, 0.2166, 0.9473]], "relaxed_in": "r²SCAN+rVV10", "starting_structure": "a measured one from the Crystallography Open Database"}, "values": {"electron_mass_mₑ": 6.4, "electron_masses_by_direction_mₑ": {"at 18° from [10−1]": 3.8, "at 19° from [101]": 5.8, "at 8° from the normal to the ac plane": 28}, "electron_mass_within_layers_mₑ": 6.4, "electron_density_of_states_mass_mₑ": 5.7, "effective_density_of_conduction_states_at_300_K_per_cm3": 3.5e+20, "conduction_bottom_at": "zone-boundary point k = (0.5, 0, 0.5)", "distance_to_the_next_conduction_band_of_its_spin_eV": 0.15, "hole_mass_mₑ": "over 50", "hole_masses_by_direction_mₑ": {"at 9° from [10−1]": "over 50", "at 9° from [1−11]": "over 50", "at 10° from [011]": "over 50"}, "hole_mass_within_layers_mₑ": "over 50", "hole_density_of_states_mass_mₑ": 30, "effective_density_of_valence_states_at_300_K_per_cm3": 4.1e+21, "valence_top_at": "zone-boundary point k = (0, 0, 0.5)", "distance_to_the_next_valence_band_of_its_spin_eV": 0.31}, "ground_state": {"method": "r²SCAN+rVV10", "program": "dft", "energy_above_hull_meV_per_atom": 67, "magnetic_order": "antiferromagnetic"}, "notes_on_the_results": {"notes": ["The valence band comes within 0.02 eV of its top at the zone-boundary point k = (0.5, 0, 0.5) too.", "Holes, whose edge lies at the zone-boundary point k = (0, 0, 0.5): 1000 mₑ at 9° from [10−1], 1900 at 9° from [1−11] and 4800 at 10° from [011], with a harmonic mean of 1800. Within the layers the mass runs from 1100 mₑ at 21° from [10−1] to 3200 at 12° from the normal to the ac plane, with a harmonic mean of 1600. Their band comes within 0.02 eV of that edge at the zone-boundary point k = (0.5, 0, 0.5), where the gap counts as direct. Their density-of-states mass, with all bands and valleys, is 29.7 mₑ. At the edge's own wavevector, the next band of its spin lies 0.36 eV lower. Among the states within 0.1 eV of the edge, that vertical distance falls to about 0.31 eV.", "The remaining notes are on the crystal's structure and ground state.", "Its volume ends 5% smaller than in the measured structure from which it began. The calculation leaves out thermal and zero-point expansion."]}, "run_times": {"this_property": ["r²SCAN+rVV10 single point with band energies, 5 runs (50 atoms, 120 k-points, spin-polarised): from 73 s (bands at 1 k-point) to 3.6 min (bands at 320 k-points) on 16 vCPUs (AMD EPYC), summing to 13 min.", "BoltzTraP2, band interpolation and Boltzmann transport (50 atoms, 10 bands, 327 irreducible k-points): 4 s on 4 vCPUs (Intel Xeon).", "Together these used 3.5 vCPU-hours."]}}